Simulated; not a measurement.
{"formula": "Ag2P3", "space_group": "C2/m", "property": "point defect", "of": {"defect": "Ag vacancy", "site": ["Ag", "4h", 0, 0.1007, 0.5]}, "method": {"name": "r²SCAN supercell at one k-point, searched from several starting structures in PBEsol, corrected for its size, and set against HSE06's band edges", "program": "VASP 6.6.1, with our DFT code for the band edges and the permittivity, and pydefect 0.10.1 for the correction", "known_error": "This sort of defect wasn't checked systematically, but donors' levels deeper than 0.1 eV were 0.4 eV from measured ones on average, and anion vacancies' 0.6 eV; formation energies were 0.5 eV off for Schottky and Frenkel pairs, nearly all in halides, and a like calculation of neutral oxygen vacancies was 0.8 eV off."}, "notes": ["Only the nearest neighbours are listed, so longer bonds may be left out."], "caution": "Some of these results are doubtful; see the notes after them.", "structure": {"cell": {"a": 5.984, "b": 14.839, "c": 4.681, "beta": 109.64}, "sites": [["Ag", "4e", 0.25, 0.25, 0], ["Ag", "4h", 0, 0.1007, 0.5], ["P", "4i", 0.32, 0, 0.0256], ["P", "8j", 0.1698, 0.3814, 0.6846]], "relaxed_in": "r²SCAN", "starting_structure": "a calculated one, made by putting other elements into a structure from the Materials Project or the Crystallography Open Database and relaxing it with the learned potential PET-OMat"}, "values": {"host_band_gap_eV": 1.02, "stable_charges": null, "transition_levels": [{"charges": "0/-1", "above_valence_band_eV": null, "below_conduction_band_eV": null}], "formation_energy_with_fermi_level_at_valence_band_top_eV": {"+1": 1.34, "0": null, "-1": 1.31}, "formation_energy_with_fermi_level_in_mid_gap_eV": null, "growth_for_these_energies": {"favours_the_defect": "most", "chemical_potentials_from_elements_at_0_K_eV": {"Ag": 0.0}, "in_equilibrium_with": ["the phases into which the crystal would decompose, in its place", "elemental Ag"]}}, "ground_state": {"method": "r²SCAN", "program": "our DFT code", "energy_above_hull_meV_per_atom": 14, "magnetic_order": "none"}, "notes_on_the_results": {"notes": ["Charges from +3 to −1 were calculated, in a supercell of 50 atoms whose images lie 9.8 Å apart. There, at one mean-value k-point, away from Γ, VASP relaxed 18 defect structures with PBEsol, and then, with r²SCAN, the best at each charge that the defect held. A relaxation stops, often at its first step in the second functional, once it is predicted to gain under 4 meV more in the first or 8 meV in the second, and that gain is counted. One that runs out of steps may have up to 50 meV left. The size correction (after Kumagai and Oba) uses a static permittivity of 13.4 to 17.9 by axis. Of two sites it is on the one that is lowest at a charge of +1, by 0.07 eV in PBEsol. Its other charges were started only there, and on another site its levels may differ.", "Aligned by the mean electrostatic potential, HSE06's valence-band top lies 0.35 eV below r²SCAN's, and its conduction-band bottom 0.06 eV above r²SCAN's, whose gap is 0.61 eV with the supercell's settings. Unless it is said below, a deep level stays put while those edges move, so its depth changes by that edge's shift.", "It isn't known whether the defect can turn positive.", "At a charge of −1, its 2 nearest P (at first 2.42 Å away) move about 0.15 Å inwards.", "At a charge of +1 it or the atoms near it can rearrange, but the best such structure that was found misses being stable by 0.06 eV where it comes nearest: one Ag atom nearby moves 1.4 Å, to lie between two empty sites, and then has 6 P at 2.60 to 2.90 Å.", "These energies put the crystal 14 meV per atom above its competing phases of other formulas, which is within the functional's error, so it is taken as level with them, which narrows the chemical potentials' range or fixes them.", "The charge +1 would be stable if its energy weren't taken to move with the valence-band top from r²SCAN to HSE06. In our runs HSE06 gave about two thirds of such defects a positive charge, so any level near that band may be wrong, and +1 may be stable. The hole at a charge of 0 may then be deep, so that charge's energy and levels aren't settled. That charge may be the lowest in mid-gap, so the energy there isn't settled.", "These numbers aren't settled, and are only for information. The charges that came out stable are 0 and −1. With the Fermi level at the valence-band top, the formation energy came out at 1.28 eV at a charge of 0. Counted from the valence-band top, the runs put the level (0/−1) at 0.03 eV. In mid-gap the formation energy came out at 0.81 eV.", "The remaining notes are on the crystal's structure and ground state.", "At its size, the gap in r²SCAN is typically 20 to 40% too narrow, by our tests, and can be under half the real one."]}, "run_times": {"this_property": ["Our DFT code, r²SCAN single point (10 atoms, 48 k-points): 8 s on 4 vCPUs (Intel Xeon Platinum 8488C).", "Our DFT code, HSE06 single point with band energies (10 atoms, 81 k-points, bands at 8 k-points): 2.7 min on 16 vCPUs (Intel Xeon).", "Our DFT code, r²SCAN single point with band energies (10 atoms, 108 k-points, bands at 4 k-points): 3 s on one H100 GPU.", "Our DFT code, r²SCAN DFPT Γ-point phonons, permittivity and Born charges with their ground state (10 atoms, 135 k-points, further k-points of its own for the field's response): 67 s on 16 vCPUs (AMD EPYC).", "pydefect, finite-size charge corrections, 18 runs: 1 to 4 s each on 4 vCPUs, summing to 44 s.", "Its runs, timed or not, include those on the perfect crystal, and any on an element, but not those behind its hull of competing phases."]}}